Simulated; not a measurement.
{"title": "Selective deposition: binding and first reactions of Hf(NEtMe)₄ [tetrakis(ethylmethylamido)hafnium] on 4H-SiC(0001), with one H on each top Si atom", "notation": "A star marks what is bound to the surface. NEtMe is ethylmethylamido.", "series": [{"series": "Selective deposition: Hf(NEtMe)₄ [tetrakis(ethylmethylamido)hafnium] on each surface", "what_changes": "the surface"}, {"series": "Selective deposition: each precursor on 4H-SiC(0001), with one H on each top Si atom", "what_changes": "the precursor"}], "method": {"slab": "The slab was cut from the bulk crystal, with 4 bilayers and an H-capped back. The lowest bilayer and its H are held. Its pattern was then repeated in a wider cell. For this record DFT relaxed all but the 57 held atoms of the slab's 190 (Si₇₆C₇₆H₃₈), in a periodic cell of 13.40 by 13.40 Å at 120° (1.56 nm²) that is 32.5 Å high.", "dft": "Plane-wave PAW DFT, with a cutoff of 510 eV (around which the plane waves fade out), the Γ point alone, Gaussian smearing of 0.01 eV and a dipole correction. Each gas is one molecule in a box, at the same cutoff. Structures were converged on r²SCAN+rVV10's own forces, to 0.03 eV/Å unless a doubt says otherwise, by our optimiser, in which a learned potential only chooses the next point. Each energy is then a single point with a search for lower electronic states, magnetic ones included. The values in HSE06-D3(BJ), optB88-vdW, rev-vdW-DF2 and ωB97M-V are such single points on r²SCAN+rVV10's structures, and not those methods' own minima or saddles.", "search_for_poses": "Poses of the whole molecule were proposed by the learned potential PET-MAD-S 1.6.0 and another learned potential, from 240 starts and by brief heating. DFT relaxed 7 of the lowest. The bound state is the lowest that stayed whole, of those and of the reactions' own starts, and a lower one may exist.", "search_for_reactions": "The sorts of reaction were chosen by rule, from the molecule's groups and the face's sites. Each was searched with the potential PET-MAD (PET-MAD-S 1.6, learned from r²SCAN without spin), with D3(BJ) added, from many docked starts at a few sites of each kind and from the lowest poses, by climbing from half-made bonds and by driving them. A second search with a learned potential proposed further paths. DFT followed the likeliest paths of the likeliest sorts, going by their tops and by how firmly their products are held. A product is its own path's, and a lower one may lie at another site. A saddle has a negative curvature in DFT, and was followed down on both sides. No barrier was searched for between the gas, the bound state and a path's own start. A lower path, or another reaction altogether, may exist.", "warnings": "The optimiser's points go through the program's interface for dynamics, which can warn of a trajectory's energy whenever the search jumps to an unrelated structure. A real change of electronic state at a given structure shows against its single point, and is then listed as a doubt.", "states": "All of these are r²SCAN+rVV10's, unless a key names another method. An atom's number is its place in the cell, and a bonded neighbour is any atom within about 1.3 times the sum of the covalent radii, which at a saddle can be a mere contact. Energies count from the surface before the step, with any arriving gas far away. An imaginary wavenumber is from DFT's curvature along a direction that the optimiser's model gave, so its size is a lower limit. A slab's gap and edges are those of the whole thin slab at its k-points, surface states and underside included, so they aren't the material's own. Where a molecule has no bound empty level, its LUMO is a state of its box. The dipole is the whole cell's, and is positive where its positive end is on top. Lists of vibrations hold the other atoms still, and so can give a smaller imaginary one. Positions are those of the molecule and the atoms that hold it, with the vacuum along +z."}, "known_errors": ["This method's transition states missed our check against measurements: r²SCAN+rVV10 put 18 of 19, mostly of small molecules on silicon and metals, lower against the gas than experiments do, and was off by 0.38 eV on average (76% of their mean size, or 3.7 decades in a rate at 250 °C), and rev-vdW-DF2 by 0.30 eV (59%). A second check judged r²SCAN+rVV10's mean errors by pass marks that we fixed beforehand. Its measurements are mostly of small molecules, and its desorptions mostly of weakly bound ones, near 200 K. The 55 free-energy barriers to desorption from metals were 22% off, mostly too high, which passes, but is no better than guessing one value for all (rev-vdW-DF2 was 30% off, mostly too low, and misses). Without Au and Ag r²SCAN+rVV10's error is 32%, which would miss. The 31 on bare oxides and graphite were 18% off, which passes (rev-vdW-DF2 was 29% off, and misses). The 20 prefactors of desorption were 1.5 decades off, mostly too high, which only just passes, but is no better than guessing one value for all. The 16 free-energy barriers to a first reaction on metals were 26% off, mostly too low, which misses (rev-vdW-DF2 was 26% off, mostly too low, and misses). The 14 free-energy barriers to a layer's decomposition on metals were 51% off, mostly too high, which misses, and is no better than guessing one value for all (rev-vdW-DF2 was 50% off, and misses). The worst was four times too high, in a perfect layer that left its fragments no free site, and 3 more layers gave no value. The 10 chances that a precursor reacts at a collision were 4.2 decades off, too high in 8, which misses, and is no better than guessing one value for all (rev-vdW-DF2 was 4.0 decades off, too high in 8, and misses). About half of those references are our estimates from the dose that saturates a face, whereas the calculation is for its best site. The 12 chances that H₂ or CH₄ reacts at a collision with a metal were 1.6 decades off, too high in 12, which passes (rev-vdW-DF2 was 1.0 decades off, too high in 10, and passes). The 43 full layers' densities were 27% off, which misses. On metals the outcome was right for 42 of 43 molecules that react on heating, and 18 of 27 that leave whole, which misses. Another 5 of its slowest cases hadn't ended. No rate was checked for a precursor of Mo, Ru or Hf, on a native oxide, or for any precursor on a layer.", "In r²SCAN+rVV10, 39 bound states moved by 0.02 eV on average (1% of the binding), and by 0.2 eV at most. The tops of 34 fastest reactions moved by 0.11 eV (11% of the barrier): four were lower by 0.1 to 0.5 eV, and three were higher, the worst by 0.8 and 1.2 eV. Once a slower reaction's top fell by 0.5 eV, which made it the fastest. Both searches share their potentials and their rules for sites, so they can miss the same path.", "Outside the rates, energies are electronic ones, extrapolated to no smearing, with no zero-point, thermal or entropy terms and no spin–orbit coupling. They hold for this slab and coverage, and the slab's size wasn't varied for this case.", "The face is one ideal slab, without steps, defects or impurities other than any that its description names, and it carries one such molecule in each cell.", "These are calculated steps on ideal slabs, and no forecast of whether or where a film grows, even where the methods agree. A rule that we built on such steps called 22 of 50 published cases of selective deposition rightly (44%), where always saying “no selectivity” gets 25."], "binding": {"value": {"quantity": "adsorption energy, which is negative where it binds. With its sign turned it's the barrier to desorption, if none lies in the way of adsorption", "eV": {"r²SCAN+rVV10": -0.65, "HSE06-D3(BJ)": -0.85, "optB88-vdW": -0.89, "rev-vdW-DF2": -0.62, "ωB97M-V": -0.81}, "agreement": "The slab's 5 methods with dispersion agree on the sign, and span 0.27 eV, or 42% of r²SCAN+rVV10's value."}, "relaxed_poses_above_the_lowest_in_r²SCAN+rVV10_eV": "0.00, 0.01, 0.03, 0.06, 0.06, 0.07, 0.08. These are the relaxations' own energies, before any search for a lower magnetic state.", "held_by": "no bond or hydrogen bond, going by distances", "shortest_distances_Å": {"its H to the face's H": 2.24}, "states": {"the surface alone": {"bonded_neighbours_Å": {"H180": "Si142 1.49", "H185": "Si147 1.49"}, "bader_charges_e": {"H180": -0.69, "H185": -0.69}, "gap_eV": {"r²SCAN+rVV10": 3.32, "HSE06-D3(BJ)": 3.91}, "band_edges_from_the_vacuum_eV": {"r²SCAN+rVV10": {"highest_filled": -6.13, "lowest_empty": -2.81}, "HSE06-D3(BJ)": {"highest_filled": -6.5, "lowest_empty": -2.59}}, "dipole_e_Å": -1.65}, "the free molecule": {"bonded_neighbours_Å": {"Hf191": "N206 2.03, N194 2.04, N230 2.05, N218 2.05", "H224": "C217 1.10", "H237": "C231 1.10"}, "bader_charges_e": {"Hf191": 2.41, "H224": -0.03, "H237": -0.03}, "homo_lumo_gap_eV": {"r²SCAN+rVV10": 4.32, "HSE06-D3(BJ)": 4.78}}, "the bound molecule": {"bonded_neighbours_Å": {"H180": "Si142 1.49", "H185": "Si147 1.49", "Hf191": "N194 2.03, N206 2.03, N218 2.05, N230 2.05", "H224": "C217 1.10", "H237": "C231 1.10"}, "bader_charges_e": {"H180": -0.69, "H185": -0.69, "Hf191": 2.4, "H224": -0.03, "H237": -0.03, "sum over the atoms from the gas": -0.01}, "gap_eV": {"r²SCAN+rVV10": 1.88, "HSE06-D3(BJ)": 2.7}, "dipole_e_Å": -1.57}}, "vibrations": {"method": "r²SCAN+rVV10, harmonic, with imaginary wavenumbers written as negative", "moving_atoms": "C12H32HfN4", "zero_point_energy_less_the_reactants_eV": 0.01, "wavenumbers_per_cm": [3104, 3096, 3094, 3094, 3093, 3091, 3087, 3083, 3061, 3052, 3033, 3022, 3018, 3017, 3013, 3013, 3002, 2980, 2974, 2971, 2969, 2966, 2931, 2929, 2923, 2922, 2920, 2919, 2918, 2909, 2906, 2898, 1511, 1507, 1506, 1500, 1500, 1499, 1498, 1494, 1484, 1482, 1481, 1478, 1477, 1476, 1475, 1471, 1465, 1455, 1454, 1448, 1447, 1443, 1443, 1437, 1401, 1399, 1385, 1381, 1379, 1377, 1368, 1366, 1333, 1332, 1296, 1294, 1256, 1247, 1240, 1229, 1182, 1173, 1160, 1157, 1140, 1138, 1131, 1125, 1106, 1104, 1101, 1100, 1086, 1083, 1071, 1067, 1042, 1031, 1001, 991, 902, 895, 893, 882, 808, 801, 795, 794, 573, 570, 514, 508, 434, 429, 406, 405, 319, 311, 308, 298, 283, 268, 260, 253, 249, 240, 233, 226, 223, 222, 200, 174, 162, 156, 152, 137, 127, 125, 113, 103, 97, 90, 83, 76, 63, 58, 47, 35, 34, 27, 26, 23, 11, 5, -4]}, "positions_Å": "Si142 4.94 3.66 15.27; Si147 13.05 3.05 15.27; H180 4.93 3.66 16.76; H185 13.06 3.04 16.76; Hf191 9.29 3.67 20.84; C192 7.92 -0.18 21.77; C193 9.23 0.60 21.62; N194 9.17 1.66 20.63; C195 9.03 1.18 19.27; H196 7.10 0.49 22.04; H197 7.65 -0.69 20.85; H198 8.01 -0.94 22.55; H199 10.04 -0.11 21.36; H200 9.49 1.04 22.58; H201 9.13 2.02 18.56; H202 9.82 0.46 19.01; H203 8.06 0.71 19.06; C204 11.75 4.89 23.11; C205 10.43 4.54 23.77; N206 9.45 4.02 22.84; C207 8.22 3.65 23.52; H208 11.62 5.66 22.36; H209 12.19 4.01 22.62; H210 12.46 5.25 23.86; H211 10.60 3.79 24.56; H212 10.03 5.42 24.28; H213 8.39 2.88 24.28; H214 7.48 3.26 22.81; H215 7.75 4.51 24.02; C216 12.38 2.53 19.66; C217 12.21 4.03 19.52; N218 10.90 4.51 19.90; C219 10.79 5.93 19.64; H220 11.69 2.00 19.00; H221 12.19 2.20 20.68; H222 13.39 2.24 19.39; H223 12.98 4.55 20.12; H224 12.42 4.32 18.47; H225 9.83 6.33 20.00; H226 10.86 6.16 18.57; H227 11.59 6.50 20.14; C228 6.97 6.87 19.51; C229 7.16 5.86 20.64; N230 7.53 4.53 20.20; C231 6.48 3.85 19.48; H232 6.72 7.86 19.90; H233 6.16 6.57 18.84; H234 7.88 6.96 18.91; H235 6.22 5.81 21.23; H236 7.92 6.23 21.33; H237 6.26 4.32 18.51; H238 5.53 3.85 20.05; H239 6.74 2.81 19.28"}, "reactions": [{"sort": "exchange of its NEtMe with the face's Si–H", "equation": "Si–H* + Hf(NEtMe)₄ → Si–Hf(NEtMe)₃* + HNEtMe", "reacting_bonds": {"where_the_path's_search_began": "at a SiH bonded to three C, with that group's own hydrogen", "bonds_to_form": ["H172–N194", "Hf191–Si134"], "bonds_to_break": ["Si134–H172"], "bonds_free_to_break_or_stay": ["Hf191–N194"]}, "outcome": "Two saddles were found on the path. The product has a lower form, which a learned potential found and DFT relaxed, and the way to it wasn't calculated.", "doubts": ["Some of these results are doubtful; see the notes after them."], "values": [{"quantity": "barrier, from the bound molecule to the highest saddle", "eV": {"r²SCAN+rVV10": 1.67, "HSE06-D3(BJ)": 1.51, "optB88-vdW": 1.65, "rev-vdW-DF2": 1.66, "ωB97M-V": 1.54}, "agreement": "The slab's 5 methods with dispersion span 0.16 eV, or 10% of r²SCAN+rVV10's value."}, {"quantity": "energy of the highest saddle, from the reactants apart", "eV": {"r²SCAN+rVV10": 1.02, "HSE06-D3(BJ)": 0.65, "optB88-vdW": 0.76, "rev-vdW-DF2": 1.03, "ωB97M-V": 0.73}, "agreement": "The slab's 5 methods with dispersion agree on the sign, and span 0.38 eV, or 37% of r²SCAN+rVV10's value."}, {"quantity": "reaction energy with all the products on the surface, from the reactants apart", "eV": {"r²SCAN+rVV10": 0.23, "HSE06-D3(BJ)": -0.25, "optB88-vdW": -0.1, "rev-vdW-DF2": 0.2, "ωB97M-V": -0.04}, "agreement": "The slab's 5 methods with dispersion disagree on the sign, and span 0.48 eV, or 209% of r²SCAN+rVV10's value."}, {"quantity": "reaction energy with the by-product in the gas, from the reactants apart", "eV": {"r²SCAN+rVV10": 0.69, "HSE06-D3(BJ)": 0.26, "optB88-vdW": 0.51, "rev-vdW-DF2": 0.64, "ωB97M-V": 0.48}, "agreement": "The slab's 5 methods with dispersion agree on the sign, and span 0.43 eV, or 62% of r²SCAN+rVV10's value."}, {"quantity": "the same, with the product in its settled form", "eV": {"r²SCAN+rVV10": 0.35, "HSE06-D3(BJ)": -0.11, "optB88-vdW": 0.15, "rev-vdW-DF2": 0.3, "ωB97M-V": 0.12}, "agreement": "The slab's 5 methods with dispersion disagree on the sign, and span 0.46 eV, or 131% of r²SCAN+rVV10's value."}, {"quantity": "desorption energy of the by-product, which includes the surface's relaxation afterwards, with no barrier searched for", "eV": {"r²SCAN+rVV10": 0.46, "HSE06-D3(BJ)": 0.5, "optB88-vdW": 0.61, "rev-vdW-DF2": 0.44, "ωB97M-V": 0.53}, "agreement": "The slab's 5 methods with dispersion agree on the sign, and span 0.17 eV, or 37% of r²SCAN+rVV10's value."}], "notes": ["Where two minima follow each other on the path, the saddle between them wasn't located. They can differ in conformation or in bonding."], "states": [{"state": "the path's start", "is": "a minimum", "energy_eV": -0.56, "lengths_Å": {"H172–N194": 3.05, "Hf191–Si134": 5.76, "Si134–H172": 1.49, "Hf191–N194": 2.05}, "bonded_neighbours_Å": {"Si134": "H172 1.49, C127 1.88, C122 1.88, C115 1.88", "H172": "Si134 1.49", "Hf191": "N206 2.03, N230 2.03, N194 2.05, N218 2.06, C231 2.83", "N194": "C193 1.45, C195 1.46, Hf191 2.05"}, "bader_charges_e": {"Si134": 2.87, "H172": -0.69, "Hf191": 2.4, "N194": -1.27, "sum over the atoms from the gas": -0.01}, "gap_eV": {"r²SCAN+rVV10": 1.99, "HSE06-D3(BJ)": 2.8}, "dipole_e_Å": -1.57}, {"state": "saddle 1", "is": "a saddle", "energy_eV": 0.61, "lengths_Å": {"H172–N194": 1.32, "Hf191–Si134": 5.02, "Si134–H172": 1.97, "Hf191–N194": 2.22}, "angles_deg": {"Si134–H172–N194": 168, "Hf191–N194–H172": 124, "H172–Si134–Hf191": 15, "N194–Hf191–Si134": 30}, "imaginary_wavenumber_per_cm": 1124, "bonded_neighbours_Å": {"Si134": "C127 1.94, C115 1.94, C122 1.95", "H172": "N194 1.32", "Hf191": "N230 2.00, N218 2.02, N206 2.02, N194 2.22, C231 2.78", "N194": "H172 1.32, C195 1.48, C193 1.48, Hf191 2.22"}, "bader_charges_e": {"Si134": 1.85, "H172": 0.19, "Hf191": 2.39, "N194": -1.19}, "gap_eV": {"r²SCAN+rVV10": 2.45, "HSE06-D3(BJ)": 3.0}, "dipole_e_Å": -0.52}, {"state": "intermediate 1", "is": "a minimum", "energy_eV": 0.48, "lengths_Å": {"H172–N194": 1.08, "Hf191–Si134": 5.09, "Si134–H172": 2.46, "Hf191–N194": 2.28}}, {"state": "intermediate 2", "is": "a minimum", "energy_eV": 0.48, "lengths_Å": {"H172–N194": 1.03, "Hf191–Si134": 3.63, "Si134–H172": 2.85, "Hf191–N194": 2.35}}, {"state": "saddle 2", "is": "a saddle", "energy_eV": 1.02, "lengths_Å": {"H172–N194": 1.02, "Hf191–Si134": 3.26, "Si134–H172": 3.75, "Hf191–N194": 3.35}, "angles_deg": {"Si134–H172–N194": 129, "Hf191–N194–H172": 86, "H172–Si134–Hf191": 58, "N194–Hf191–Si134": 85}, "imaginary_wavenumber_per_cm": 43, "bonded_neighbours_Å": {"Si134": "C122 1.95, C115 1.95, C127 1.96, Hf191 3.26", "H172": "N194 1.02", "Hf191": "N230 2.00, N218 2.01, N206 2.06, C231 2.75, Si134 3.26", "N194": "H172 1.02, C195 1.47, C193 1.47"}, "bader_charges_e": {"Si134": 1.57, "H172": 0.35, "Hf191": 2.29, "N194": -1.06}, "gap_eV": {"r²SCAN+rVV10": 2.42, "HSE06-D3(BJ)": 3.14}, "dipole_e_Å": -0.9}, {"state": "the path's end", "is": "a minimum", "energy_eV": 0.23, "lengths_Å": {"H172–N194": 1.01, "Hf191–Si134": 2.93, "Si134–H172": 6.05, "Hf191–N194": 5.53}, "bonded_neighbours_Å": {"Si134": "C122 1.93, C127 1.93, C115 1.94, Hf191 2.93", "H172": "N194 1.01", "Hf191": "N206 2.01, N230 2.02, N218 2.03, C205 2.81, Si134 2.93", "N194": "H172 1.01, C195 1.45, C193 1.46"}, "bader_charges_e": {"Si134": 1.61, "H172": 0.34, "Hf191": 2.25, "N194": -1.04}, "gap_eV": {"r²SCAN+rVV10": 2.76, "HSE06-D3(BJ)": 3.53}, "dipole_e_Å": -1.06}, {"state": "the surface after the step", "is": "a minimum", "lengths_Å": {"Hf191–Si134": 2.93}, "bonded_neighbours_Å": {"Si134": "C122 1.93, C127 1.93, C115 1.94, Hf191 2.93", "Hf191": "N206 2.02, N230 2.02, N218 2.03, C205 2.82, Si134 2.93"}, "bader_charges_e": {"Si134": 1.62, "Hf191": 2.25}, "gap_eV": {"r²SCAN+rVV10": 2.87, "HSE06-D3(BJ)": 3.64}, "band_edges_from_the_vacuum_eV": {"r²SCAN+rVV10": {"highest_filled": -4.9, "lowest_empty": -2.03}, "HSE06-D3(BJ)": {"highest_filled": -5.48, "lowest_empty": -1.83}}, "dipole_e_Å": -0.94}, {"state": "the leaving gas", "is": "a molecule of C₃H₉N", "lengths_Å": {"H172–N194": 1.01}, "bonded_neighbours_Å": {"H172": "N194 1.01", "N194": "H172 1.01, C195 1.45, C193 1.45"}, "bader_charges_e": {"H172": 0.33, "N194": -1.03}, "homo_lumo_gap_eV": {"r²SCAN+rVV10": 5.15, "HSE06-D3(BJ)": 5.6}}, {"state": "the settled product", "bonded_neighbours_Å": {"Si134": "C122 1.93, C127 1.94, C115 1.94, Hf191 2.94", "Hf191": "N230 2.01, N218 2.01, N206 2.02, Si134 2.94"}, "bader_charges_e": {"Si134": 1.62, "Hf191": 2.23}, "gap_eV": {"r²SCAN+rVV10": 3.11, "HSE06-D3(BJ)": 3.76}, "dipole_e_Å": -0.94}], "vibrations_at_its_top": {"method": "r²SCAN+rVV10, harmonic, with imaginary wavenumbers written as negative", "moving_atoms": "C12H33HfN4Si", "zero_point_energy_less_the_reactants_eV": 0.22, "wavenumbers_per_cm": [3468, 3148, 3123, 3119, 3102, 3101, 3099, 3098, 3093, 3088, 3087, 3083, 3075, 3072, 3053, 3047, 3030, 3023, 3018, 3016, 3010, 3003, 2991, 2974, 2968, 2959, 2954, 2942, 2935, 2930, 2925, 2924, 2901, 1520, 1514, 1506, 1505, 1503, 1498, 1498, 1496, 1494, 1490, 1486, 1483, 1483, 1482, 1479, 1477, 1470, 1466, 1465, 1461, 1449, 1442, 1439, 1435, 1432, 1398, 1390, 1387, 1383, 1374, 1373, 1366, 1363, 1331, 1330, 1324, 1294, 1237, 1232, 1227, 1212, 1177, 1163, 1161, 1158, 1138, 1132, 1128, 1111, 1105, 1097, 1095, 1094, 1082, 1071, 1065, 1053, 1041, 1004, 998, 970, 901, 895, 886, 876, 829, 813, 800, 797, 790, 573, 552, 539, 475, 467, 427, 413, 406, 405, 390, 368, 361, 347, 340, 319, 305, 282, 267, 267, 256, 250, 239, 234, 232, 224, 197, 195, 192, 179, 175, 156, 145, 142, 134, 127, 123, 103, 99, 95, 92, 84, 81, 72, 59, 57, 49, 30, 25, 22, -61]}, "positions_Å": {"saddle 2": "C115 0.71 9.36 14.68; C122 3.52 8.15 14.68; C127 1.07 6.33 14.70; Si134 1.78 7.96 15.53; H172 4.75 8.21 17.79; Hf191 1.46 8.29 18.76; C192 5.56 9.49 20.77; C193 5.55 9.34 19.26; N194 4.80 8.15 18.81; C195 5.54 6.93 19.13; H196 4.54 9.47 21.17; H197 6.13 8.70 21.26; H198 6.02 10.44 21.05; H199 6.59 9.29 18.89; H200 5.09 10.21 18.80; H201 5.02 6.06 18.71; H202 6.56 6.94 18.73; H203 5.59 6.80 20.21; C204 2.20 9.45 22.79; C205 1.36 8.64 21.81; N206 2.10 8.05 20.70; C207 2.96 6.98 21.16; H208 2.65 10.31 22.29; H209 3.00 8.85 23.23; H210 1.58 9.82 23.61; H211 0.84 7.84 22.37; H212 0.57 9.28 21.41; H213 2.42 6.30 21.84; H214 3.84 7.35 21.71; H215 3.34 6.39 20.33; C216 2.67 11.13 19.23; C217 1.16 11.26 19.34; N218 0.47 10.02 19.03; C219 -0.96 10.21 19.21; H220 2.97 10.88 18.21; H221 3.04 10.37 19.92; H222 3.16 12.08 19.48; H223 0.89 11.57 20.37; H224 0.80 12.06 18.67; H225 -1.52 9.31 18.97; H226 -1.33 11.02 18.57; H227 -1.19 10.49 20.25; C228 -1.82 6.90 20.54; C229 -1.42 6.78 19.07; N230 0.01 6.91 18.84; C231 0.72 5.67 19.11; H232 -2.89 6.75 20.65; H233 -1.56 7.88 20.93; H234 -1.31 6.15 21.15; H235 -1.94 7.53 18.47; H236 -1.75 5.81 18.67; H237 0.37 4.87 18.46; H238 0.64 5.35 20.16; H239 1.80 5.77 18.89", "the surface after the step": "C115 0.71 9.36 14.68; C122 3.52 8.15 14.65; C127 1.06 6.32 14.66; Si134 1.77 7.93 15.45; Hf191 1.91 7.76 18.37; C204 4.26 6.98 21.58; C205 3.01 6.72 20.75; N206 3.25 6.57 19.31; C207 4.04 5.40 19.01; H208 4.79 7.87 21.23; H209 4.95 6.13 21.53; H210 3.99 7.13 22.63; H211 2.51 5.82 21.13; H212 2.30 7.55 20.91; H213 3.68 4.53 19.57; H214 5.10 5.54 19.26; H215 3.99 5.16 17.95; C216 4.48 10.00 19.56; C217 3.05 10.17 20.07; N218 2.04 9.62 19.16; C219 0.83 10.42 19.18; H220 4.65 10.63 18.68; H221 4.68 8.97 19.28; H222 5.19 10.29 20.33; H223 2.96 9.73 21.07; H224 2.86 11.24 20.20; H225 0.10 10.04 18.45; H226 1.03 11.46 18.90; H227 0.34 10.42 20.17; C228 -1.44 7.68 20.73; C229 -1.13 7.54 19.24; N230 0.16 6.93 18.96; C231 0.14 5.50 19.27; H232 -2.39 8.21 20.86; H233 -0.66 8.25 21.23; H234 -1.53 6.71 21.22; H235 -1.17 8.53 18.78; H236 -1.91 6.95 18.75; H237 -0.67 5.00 18.73; H238 -0.01 5.31 20.34; H239 1.08 5.02 18.98"}, "notes_on_the_results": {"doubts": ["Another proposed path, which might be lower, came to nothing in DFT. The path has a hump, at which no saddle was found.", "At saddle 2 none of the step's own bonds is clearly forming or breaking: each is either well beyond a bond's length or little changed by the unstable mode, in which H202 moves most. So it's either a very loose saddle or that of another motion on the way, such as a group's turning. Values that rest on it are this path's, and a better path may lie lower."]}}, {"sort": "a swap of its NEtMe for the hydrogen of the face's Si–H", "equation": "Si–H* + Hf(NEtMe)₄ → Si–NEtMe* + HfH(NEtMe)₃", "reacting_bonds": {"where_the_path's_search_began": "at a SiH bonded to three C", "bonds_to_form": ["Si134–N206", "Hf191–H172"], "bonds_to_break": ["Si134–H172"], "bonds_free_to_break_or_stay": ["Hf191–N206"]}, "outcome": "One saddle was found on the path. Another proposed path has a saddle 0.12 eV lower in r²SCAN+rVV10, but was passed over, as its product was poorer or its other stages higher or not found.", "doubts": ["Some of these results are doubtful; see the notes after them."], "values": [{"quantity": "barrier, from the bound molecule to the highest saddle", "eV": {"r²SCAN+rVV10": 2.57, "HSE06-D3(BJ)": 2.42, "optB88-vdW": 2.66, "rev-vdW-DF2": 2.63, "ωB97M-V": 2.5}, "agreement": "The slab's 5 methods with dispersion span 0.24 eV, or 9% of r²SCAN+rVV10's value."}, {"quantity": "energy of the highest saddle, from the reactants apart", "eV": {"r²SCAN+rVV10": 1.92, "HSE06-D3(BJ)": 1.57, "optB88-vdW": 1.76, "rev-vdW-DF2": 2.0, "ωB97M-V": 1.69}, "agreement": "The slab's 5 methods with dispersion agree on the sign, and span 0.43 eV, or 22% of r²SCAN+rVV10's value."}, {"quantity": "energy of the path's last minimum, from the reactants apart. It lies near or above the products apart, and no barrier between the two is known", "eV": {"r²SCAN+rVV10": 1.73, "HSE06-D3(BJ)": 1.32, "optB88-vdW": 1.64, "rev-vdW-DF2": 1.86, "ωB97M-V": 1.46}, "agreement": "The slab's 5 methods with dispersion agree on the sign, and span 0.54 eV, or 31% of r²SCAN+rVV10's value."}, {"quantity": "reaction energy with the by-product in the gas, from the reactants apart", "eV": {"r²SCAN+rVV10": 0.86, "HSE06-D3(BJ)": 0.7, "optB88-vdW": 0.85, "rev-vdW-DF2": 0.86, "ωB97M-V": 0.69}, "agreement": "The slab's 5 methods with dispersion agree on the sign, and span 0.17 eV, or 20% of r²SCAN+rVV10's value."}], "states": [{"state": "the saddle", "is": "a saddle", "energy_eV": 1.92, "lengths_Å": {"Si134–N206": 2.13, "Hf191–H172": 2.4, "Si134–H172": 1.63, "Hf191–N206": 2.3}, "angles_deg": {"H172–Si134–N206": 69, "Hf191–N206–Si134": 108, "Si134–H172–Hf191": 124, "N206–Hf191–H172": 55}, "imaginary_wavenumber_per_cm": 31, "bonded_neighbours_Å": {"Si134": "H172 1.63, C122 1.91, C127 1.96, C115 2.02, N206 2.13", "H172": "Si134 1.63", "Hf191": "N218 2.04, N230 2.04, N194 2.08, N206 2.30, C207 2.70", "N206": "C207 1.48, C205 1.49, Si134 2.13, Hf191 2.30"}, "bader_charges_e": {"Si134": 2.8, "H172": -0.7, "Hf191": 2.42, "N206": -1.31}, "gap_eV": {"r²SCAN+rVV10": 2.36, "HSE06-D3(BJ)": 3.15}, "dipole_e_Å": -0.98}, {"state": "the path's end", "is": "a minimum", "energy_eV": 1.73, "lengths_Å": {"Si134–N206": 1.86, "Hf191–H172": 2.05, "Si134–H172": 2.5, "Hf191–N206": 2.56}, "bonded_neighbours_Å": {"Si134": "N206 1.86, C122 1.89, C115 1.90, C127 1.91", "H172": "Si141 1.74, Hf191 2.05", "Hf191": "N230 2.03, N218 2.05, N194 2.13, N206 2.56, H172 2.05, H179 2.22, Si141 3.16", "N206": "C207 1.48, C205 1.49, Si134 1.86, Hf191 2.56"}, "bader_charges_e": {"Si134": 2.92, "H172": -0.66, "Hf191": 2.38, "N206": -1.48}, "gap_eV": {"r²SCAN+rVV10": 2.15, "HSE06-D3(BJ)": 2.91}, "dipole_e_Å": -1.17, "other_bonds_since_the_reactants": "Si141–H172, Si141–Hf191 and H179–Hf191 formed"}, {"state": "the surface after the step", "is": "a minimum", "lengths_Å": {"Si134–N206": 1.74}, "bonded_neighbours_Å": {"Si134": "N206 1.74, C127 1.89, C115 1.91, C122 1.91", "N206": "C207 1.45, C205 1.47, Si134 1.74"}, "bader_charges_e": {"Si134": 2.97, "N206": -1.55}, "gap_eV": {"r²SCAN+rVV10": 3.08, "HSE06-D3(BJ)": 3.85}, "band_edges_from_the_vacuum_eV": {"r²SCAN+rVV10": {"highest_filled": -5.63, "lowest_empty": -2.55}, "HSE06-D3(BJ)": {"highest_filled": -6.19, "lowest_empty": -2.33}}, "dipole_e_Å": -1.4}], "notes_on_the_results": {"doubts": ["Another proposed path, which might be lower, came to nothing in DFT. It reacted in another way first."]}}], "rates": {"about": "Rates are by transition-state theory, from each named method's energies on r²SCAN+rVV10's structures, with a value for each temperature. The spread is the range of the methods' logarithms. rev-vdW-DF2 and optB88-vdW are close kin, so their agreement shows little. Gases are ideal, with their translation, rigid rotation, symmetry number and spin. Calculated vibrations are r²SCAN+rVV10's harmonic ones, of the whole molecule and of the surface's light atoms that it engages. A small imaginary one counts as real, and any under 50 cm⁻¹ is raised to that. Estimated vibrations come from a rule of ours, which turns a gas's rigid motions into soft vibrations and is fitted to calculated ones, so their prefactors are only typical ones. On 919 calculated states, most of them outside that fit, it misses the free energy's thermal part by 12% on average (about 13-fold in a rate at 280 °C), and by far more with bulky ligands, so it's shifted to match a like calculated state where there is one. Every site is taken to cover 0.2 nm², to match the calculated one, to ignore its neighbours and to trap each molecule that strikes it while it's empty. Desorption follows from that by detailed balance. “At once” marks a constant over kT/h, about 10¹³ s⁻¹, where this theory fails and no spread is given. A reaction's rate is how fast an unreacted site is converted for good, if that were its only reaction. A product can fall back until its by-product leaves, or until a further step uses it up, which is assumed to take a second. Only the time that a site spends unreacted is counted, so a rate can exceed that step's. The rate includes the wait for a molecule, so it can't exceed the collisions, and methods that all reach that limit may still differ on the barrier. Tunnelling, other conformers and a weakly bound molecule's free gliding are left out, so the spread isn't the whole error. These are single steps on an ideal face, and not rates of growth.", "celsius": [150, 250, 350, 450], "gas_pressure_Pa": 10, "log10_collisions_with_a_site_per_second": [4.1, 4.1, 4.0, 4.0], "the_whole_molecule": {"vibrations": "calculated", "entropy_of_adsorption_J_per_mol_K_at_250_C_and_1_bar": -212, "desorption": {"log10_rate_constant_per_second": {"r²SCAN+rVV10": [12.4, "at once", "at once", "at once"], "rev-vdW-DF2": [12.7, "at once", "at once", "at once"], "optB88-vdW": [9.5, 11.3, 12.5, "at once"], "HSE06-D3(BJ)": [9.9, 11.7, 12.8, "at once"], "ωB97M-V": [10.5, 12.1, "at once", "at once"], "spread": [3.2, null, null, null]}}, "log10_share_of_sites_taken_if_it_did_not_react": {"r²SCAN+rVV10": [-8.3, -9.6, -10.5, -11.1], "rev-vdW-DF2": [-8.6, -9.8, -10.7, -11.2], "optB88-vdW": [-5.4, -7.2, -8.5, -9.4], "HSE06-D3(BJ)": [-5.8, -7.6, -8.8, -9.6], "ωB97M-V": [-6.4, -8.1, -9.2, -10.0], "spread": [3.2, 2.6, 2.2, 1.8]}}, "reactions": [{"equation": "Si–H* + Hf(NEtMe)₄ → Si–Hf(NEtMe)₃* + HNEtMe", "vibrations": "calculated", "over_its_transition_state_from_the_bound_molecule": {"log10_prefactor_per_second_at_250_C": 10.2, "arrhenius_activation_energy_eV_at_250_C": {"r²SCAN+rVV10": 1.83, "rev-vdW-DF2": 1.82, "optB88-vdW": 1.82, "HSE06-D3(BJ)": 1.67, "ωB97M-V": 1.7}, "log10_rate_constant_per_second": {"r²SCAN+rVV10": [-11.7, -7.5, -4.7, -2.6], "rev-vdW-DF2": [-11.6, -7.4, -4.6, -2.6], "optB88-vdW": [-11.5, -7.4, -4.6, -2.5], "HSE06-D3(BJ)": [-9.8, -6.0, -3.4, -1.5], "ωB97M-V": [-10.1, -6.3, -3.6, -1.7], "spread": [1.9, 1.5, 1.3, 1.1]}}, "log10_reverse_rate_constant_per_second": {"r²SCAN+rVV10": [0.3, 2.1, 3.4, 4.3], "rev-vdW-DF2": [-0.2, 1.7, 3.0, 4.0], "optB88-vdW": [-0.6, 1.4, 2.8, 3.7], "HSE06-D3(BJ)": [-1.1, 1.0, 2.4, 3.5], "ωB97M-V": [0.4, 2.2, 3.5, 4.3], "spread": [1.5, 1.2, 1.1, 0.8]}, "desorption_of_its_by_product": {"log10_prefactor_per_second_at_250_C": 15.9, "arrhenius_activation_energy_eV_at_250_C": {"r²SCAN+rVV10": 0.35, "rev-vdW-DF2": 0.34, "optB88-vdW": 0.51, "HSE06-D3(BJ)": 0.4, "ωB97M-V": 0.42}, "log10_rate_constant_per_second": {"r²SCAN+rVV10": [11.7, 12.6, 13.1, "at once"], "rev-vdW-DF2": [11.9, 12.7, "at once", "at once"], "optB88-vdW": [9.9, 11.1, 11.8, 12.4], "HSE06-D3(BJ)": [11.2, 12.1, 12.7, 13.1], "ωB97M-V": [10.9, 11.9, 12.5, 12.9], "spread": [2.0, 1.6, null, null]}}, "log10_chance_that_a_colliding_molecule_reacts_before_it_leaves": {"r²SCAN+rVV10": [-24.1, -21.2, -19.2, -17.7], "rev-vdW-DF2": [-24.2, -21.3, -19.3, -17.8], "optB88-vdW": [-21.0, -18.7, -17.1, -15.9], "HSE06-D3(BJ)": [-19.7, -17.7, -16.2, -15.2], "ωB97M-V": [-20.7, -18.4, -16.8, -15.7], "spread": [4.5, 3.6, 3.1, 2.6]}, "log10_rate_per_site_per_second_if_it_were_the_only_reaction": {"r²SCAN+rVV10": [-20.0, -17.1, -15.1, -13.7], "rev-vdW-DF2": [-20.1, -17.2, -15.3, -13.8], "optB88-vdW": [-16.9, -14.6, -13.0, -11.9], "HSE06-D3(BJ)": [-15.6, -13.6, -12.2, -11.2], "ωB97M-V": [-16.6, -14.3, -12.8, -11.7], "spread": [4.5, 3.6, 3.1, 2.6]}}, {"equation": "Si–H* + Hf(NEtMe)₄ → Si–NEtMe* + HfH(NEtMe)₃", "vibrations": "calculated and estimated", "over_its_transition_state_from_the_bound_molecule": {"log10_prefactor_per_second_at_250_C": 10.1, "log10_rate_constant_per_second": {"r²SCAN+rVV10": [-21.8, -15.7, -11.6, -8.6], "rev-vdW-DF2": [-22.5, -16.2, -12.0, -8.9], "optB88-vdW": [-22.8, -16.5, -12.2, -9.1], "HSE06-D3(BJ)": [-20.0, -14.3, -10.3, -7.5], "ωB97M-V": [-20.9, -15.0, -11.0, -8.1], "spread": [2.8, 2.2, 1.9, 1.6]}}, "log10_rate_per_site_per_second_if_it_were_the_only_reaction": {"r²SCAN+rVV10": [-30.1, -25.3, -22.0, -19.6], "rev-vdW-DF2": [-31.0, -26.1, -22.7, -20.2], "optB88-vdW": [-28.2, -23.7, -20.7, -18.5], "HSE06-D3(BJ)": [-25.9, -21.9, -19.1, -17.1], "ωB97M-V": [-27.4, -23.1, -20.2, -18.0], "spread": [5.1, 4.2, 3.6, 3.1]}}]}, "notes_on_the_results": {"doubts": ["It ends on a hexagonally stacked bilayer, which is one of this polytype's two sorts of terrace."]}, "run_times": ["placing of the adsorbate's starts, by geometry alone: 11 s on 4 vCPUs (AMD EPYC).", "relaxations with a learned potential, and not DFT, 2 runs (239 atoms): 2 to 116 s each on one shared H100.", "anneals by molecular dynamics, and relaxations with a learned potential, and not DFT, 3 runs (201 to 239 atoms): 45 to 65 s each on one shared H100.", "search for poses with the learned potential PET-MAD-S 1.6.0 and D3 (239 atoms): 4,548 s on 16 vCPUs (AMD EPYC).", "r²SCAN+rVV10 relaxation, with the learned potential PET-MAD choosing the steps, 14 runs (190 to 239 atoms): 44 to 317 s each on 16 vCPUs (AMD EPYC, Intel Xeon).", "r²SCAN+rVV10 single point, with a search for lower electronic states, 17 runs (190 to 239 atoms): 74 to 457 s each on 16 vCPUs (AMD EPYC, Intel Xeon).", "r²SCAN+rVV10 relaxation of a molecule in the DFT code, with the learned potential PET-MAD choosing the steps, 2 runs (38 to 49 atoms): 45 to 221 s each on 16 vCPUs (AMD EPYC, Intel Xeon).", "r²SCAN+rVV10 single point of a molecule in the DFT code, with a search for lower electronic states, 2 runs (38 to 49 atoms): 56 to 64 s each on 16 vCPUs (AMD EPYC).", "search for the step's paths with the learned potential PET-MAD and D3(BJ), 2 runs (239 atoms): 10,575 to 11,576 s each on 16 vCPUs (AMD EPYC, Intel Xeon).", "first guesses at the step's saddles with the learned potential PET-MAD and D3(BJ), 2 runs (239 atoms): 1,156 to 2,064 s each on 16 vCPUs (AMD EPYC, Intel Xeon).", "searches for saddles and their ends with a learned potential, and not DFT, 6 runs (239 atoms): 23 to 474 s each on one shared H100.", "turning groups about their bonds, with no energies, 2 runs: 5 to 6 s each on 4 vCPUs (AMD EPYC, Intel Xeon).", "checks of the proposed structures with the learned potential PET-MAD and D3(BJ), 2 runs (239 atoms): 726 to 857 s each on 8 vCPUs (Intel Xeon).", "r²SCAN+rVV10 search for saddles and their ends in the DFT code, with the learned potential PET-MAD choosing the steps, 2 runs (239 atoms): 4,672 to 7,876 s each on 32 vCPUs (AMD EPYC, Intel Xeon).", "r²SCAN+rVV10 relaxation of a molecule in the DFT code, with the learned potential PET-MAD choosing the steps (13 atoms): 70 s on 8 vCPUs (Intel Xeon).", "r²SCAN+rVV10 single point of a molecule in the DFT code, with a search for lower electronic states (13 atoms): 72 s on 8 vCPUs (Intel Xeon).", "rev-vdW-DF2 single point, with a search for lower electronic states, 3 runs (190 to 239 atoms): 59 to 109 s each on 16 vCPUs (AMD EPYC, Intel Xeon).", "optB88-vdW single point, with a search for lower electronic states, 3 runs (190 to 239 atoms): 84 to 139 s each on 16 vCPUs (AMD EPYC, Intel Xeon).", "HSE06-D3(BJ) single point, with a search for lower electronic states, 3 runs (190 to 239 atoms): 288 to 956 s each on 16 vCPUs (AMD EPYC, Intel Xeon).", "ωB97M-V single point, with a search for lower electronic states, 3 runs (190 to 239 atoms): 734 to 2,140 s each on 16 vCPUs (AMD EPYC, Intel Xeon).", "rev-vdW-DF2 single point of a molecule in the DFT code, with a search for lower electronic states, 2 runs (38 to 49 atoms): 27 to 45 s each on 16 vCPUs (AMD EPYC).", "optB88-vdW single point of a molecule in the DFT code, with a search for lower electronic states, 2 runs (38 to 49 atoms): 29 to 45 s each on 16 vCPUs (AMD EPYC).", "HSE06-D3(BJ) single point of a molecule in the DFT code, with a search for lower electronic states, 2 runs (38 to 49 atoms): 106 to 114 s each on 16 vCPUs (AMD EPYC, Intel Xeon).", "ωB97M-V single point of a molecule in the DFT code, with a search for lower electronic states, 2 runs (38 to 49 atoms): 262 to 532 s each on 16 vCPUs (AMD EPYC, Intel Xeon).", "rev-vdW-DF2 single point of a molecule in the DFT code, with a search for lower electronic states (13 atoms): 73 s on 8 vCPUs (Intel Xeon).", "optB88-vdW single point of a molecule in the DFT code, with a search for lower electronic states (13 atoms): 24 s on 8 vCPUs (Intel Xeon).", "HSE06-D3(BJ) single point of a molecule in the DFT code, with a search for lower electronic states (13 atoms): 86 s on 8 vCPUs (Intel Xeon).", "ωB97M-V single point of a molecule in the DFT code, with a search for lower electronic states (13 atoms): 209 s on 8 vCPUs (Intel Xeon).", "rev-vdW-DF2 single points on 5 structures in the DFT code, with a search for lower electronic states (239 atoms): 483 s on 16 vCPUs (AMD EPYC).", "optB88-vdW single points on 5 structures in the DFT code, with a search for lower electronic states (239 atoms): 562 s on 16 vCPUs (Intel Xeon).", "HSE06-D3(BJ) single points on 5 structures in the DFT code, with a search for lower electronic states (239 atoms): 1,542 s on 16 vCPUs (AMD EPYC).", "a run of the DFT code that needed more memory (239 atoms): 8,021 s on 16 vCPUs (Intel Xeon).", "ωB97M-V single points on 5 structures in the DFT code, with a search for lower electronic states (239 atoms): 6,165 s on 32 vCPUs (Intel Xeon).", "rev-vdW-DF2 single points on 4 structures in the DFT code, with a search for lower electronic states (239 atoms): 1,055 s on 16 vCPUs (Intel Xeon).", "optB88-vdW single points on 4 structures in the DFT code, with a search for lower electronic states (239 atoms): 306 s on 16 vCPUs (AMD EPYC).", "HSE06-D3(BJ) single points on 4 structures in the DFT code, with a search for lower electronic states (239 atoms): 1,334 s on 16 vCPUs (AMD EPYC).", "ωB97M-V single points on 4 structures in the DFT code, with a search for lower electronic states (239 atoms): 9,365 s on 16 vCPUs (Intel Xeon).", "r²SCAN+rVV10 force constants by finite differences in the DFT code, 18 runs (49 to 239 atoms): 401 to 3,167 s each on 16 vCPUs (AMD EPYC, Intel Xeon).", "r²SCAN+rVV10 force constants by finite differences in the DFT code (13 atoms): 365 s on 8 vCPUs (AMD EPYC)."]}